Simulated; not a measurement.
{"material": "amorphous SiO₂/largely crystalline HfO₂ with an oxide layer of 75% V and 25% Lu", "family": "dipole layers between amorphous silica and largely crystalline hafnia", "design": {"dopant": "Lu", "codopant": "V", "share": 75}, "added_cations_1e14_per_cm2": {"Lu": 1.81, "V": 5.44}, "method": "Learned potentials made this structure. NEP89 quenched the two films, and PET-MAD relaxed them, and then, with every mass set to 25 u, melted the middle of the stack at 5000 K, held it at 3200 K for 4.5 ps, cooled it to 1400 K in 9 ps and then to 100 K, and relaxed it. r²SCAN at 500 eV (PAW, Γ point, dipole correction) then relaxed it for up to 12 steps, towards 0.12 eV/Å. Atoms tagged 0 stayed where the potentials put them, and those tagged 2 moved as one body. The undoped stacks' and crystalline oxides' values were calculated beforehand in the DFT code, with the same PAW files. A threshold shift is the vacuum step of a blank, which is the same stack with a layer of HfO₂, less this stack's.", "check_against_measurements": "This method missed its check: for six elements, differences between mean shifts were 0.32 V off, where 0.25 was allowed and predicting no change gives 0.44. That supports a large change's direction, and not its size. The other quantities are unchecked. No measured shift was compared for Lu. No measured shift was compared for V.", "limits": "There is no silicon channel, gate metal or fixed charge, and the layer was put at the interface by hand. The potentials have no explicit long-range electrostatics. PET-MAD's energies favour large dipoles more than r²SCAN's do, so it probably exaggerates differences between layers. The slab's free faces can set its gap. The melt's height is fixed by an assumed volume for each oxide, which the added thickness mostly repeats.", "note": "This is one small glass. Its step scatters from glass to glass by 0.6 to 1.2 V, depending on the layer, so only the mean of many is a prediction. A state's shares are as the DFT code divides it among the atoms, and another division would give other shares.", "zero_of_the_shifts": "The blank only adds HfO₂ to HfO₂, which should shift nothing, yet its vacuum step lies 0.26 ± 0.05 V from that of the stack with no layer, for an unknown cause. So the zero of these shifts is unsure by about that much, and those from the blank were mostly more negative than the measured ones. This layer's mean shift is negative from the blank and positive from the stack with no layer, so the calculation doesn't show which way it moves a threshold.", "threshold_shift_of_all_cells_V": {"mean": -0.112, "standard_error": 0.066, "cells": 127, "mean_from_the_stack_with_no_layer": 0.15}, "r2SCAN": {"vacuum_step_hafnia_less_silica_eV": -1.8, "slab_gap_eV": 2.224, "highest_filled_state_shares": {"O": 0.95, "Si": 0.0, "Hf": 0.05, "V": 0.0, "Lu": 0.0}, "lowest_empty_state_shares": {"O": 0.25, "Si": 0.0, "Hf": 0.03, "V": 0.72, "Lu": 0.0}, "threshold_shift_V": 0.411, "largest_force_left_eV_per_angstrom": 0.076, "dopants": {"Lu": {"effective_coordination_number": 6.28, "oxygen_bond_angstrom": 2.256, "share_of_its_oxygens_on_Si": 0.0, "share_of_its_oxygens_on_Hf": 0.62}, "V": {"effective_coordination_number": 4.01, "oxygen_bond_angstrom": 1.73, "share_of_its_oxygens_on_Si": 0.12, "share_of_its_oxygens_on_Hf": 0.64}}, "Si_O_Si_bridges": 46, "oxygens_on_one_Si": 4, "O_O_bonds": 0}, "structure_from_the_learned_potentials": {"cell_angstrom": [10.5, 10.5, 30.0], "elements": "O O O Si O O Si Si O O O O O O Si O O Si Si O O O Si O O Si Si Si Si O O O Si Si O O O O O O O O O Si O Si O O O O O O Si Si Si O Si O Si O Si O O Si O Si Si O O O O O O O Hf O O O Hf O O O Hf O O O O Hf Hf Hf O Hf Hf Hf O Hf Hf O Hf O Hf Hf O O O Hf Hf O O O O O Hf O O O Hf O O O Hf Hf O Hf O Hf Hf O O O O O O O O O Hf O O O O O O O O O O O O V O Lu V O V V O O O V O V O O Lu O O O O O", "tags": "00101011101100111000011000001111010101111000110011001100011111110000110021212221121112122211212111211121221221111212221222212111111222112222121211111111111111111111111111", "positions_angstrom": [[1.993, 1.491, 8.931], [4.124, 2.274, 7.534], [2.298, 8.555, 12.391], [9.264, 4.665, 6.01], [8.901, 9.148, 10.305], [5.684, 2.677, 5.502], [4.541, 10.197, 9.558], [3.686, 3.972, 11.269], [7.864, 0.988, 10.178], [8.797, 4.752, 7.564], [5.129, 7.832, 12.588], [0.855, 5.72, 9.709], [2.145, 7.383, 7.994], [10.11, 0.345, 8.686], [6.449, 5.177, 10.698], [10.292, 9.034, 12.646], [3.48, 3.624, 9.714], [0.971, 0.713, 7.923], [4.201, 2.12, 5.928], [4.209, 0.537, 5.566], [8.827, 8.846, 6.019], [3.727, 2.609, 12.131], [8.662, 10.394, 9.285], [0.707, 1.694, 6.641], [6.186, 9.282, 5.999], [2.077, 8.446, 6.761], [9.853, 7.606, 6.329], [4.667, 9.713, 6.387], [4.7, 1.365, 11.814], [3.652, 7.393, 10.499], [7.79, 4.856, 11.554], [6.595, 4.54, 9.214], [0.854, 7.152, 8.959], [8.962, 3.74, 11.307], [7.365, 2.613, 7.633], [5.124, 4.68, 11.462], [4.688, 10.034, 7.975], [3.043, 9.844, 10.06], [0.538, 6.602, 12.158], [1.045, 8.266, 10.11], [4.12, 0.065, 12.566], [10.065, 7.369, 7.955], [2.804, 2.816, 5.355], [7.881, 3.848, 8.551], [4.785, 1.164, 10.179], [7.698, 1.234, 11.784], [1.689, 9.894, 7.366], [1.978, 3.761, 7.632], [10.461, 4.162, 11.647], [6.278, 6.746, 10.44], [3.549, 8.567, 6.086], [7.71, 10.076, 8.023], [2.499, 8.525, 10.772], [0.982, 5.343, 11.297], [2.926, 2.761, 8.501], [8.186, 3.61, 5.336], [1.425, 3.113, 6.247], [5.579, 9.189, 10.299], [8.855, 9.07, 11.93], [8.119, 10.378, 12.516], [5.178, 7.766, 10.97], [8.681, 2.438, 12.2], [6.223, 1.696, 12.231], [0.912, 7.926, 13.003], [9.304, 6.249, 5.593], [7.235, 2.443, 6.011], [7.643, 9.903, 6.412], [7.726, 0.898, 5.72], [8.897, 3.405, 9.721], [2.469, 4.902, 11.74], [0.268, 4.088, 5.676], [0.856, 7.983, 5.778], [8.292, 4.82, 24.611], [0.93, 3.315, 19.144], [1.748, 3.067, 24.235], [4.027, 6.646, 19.009], [8.289, 1.321, 24.607], [0.276, 10.068, 22.85], [9.662, 8.318, 23.136], [4.063, 9.898, 19.041], [10.107, 0.554, 16.899], [0.274, 3.07, 22.848], [5.378, 8.261, 19.393], [3.599, 0.922, 15.28], [9.427, 8.426, 20.987], [2.999, 10.075, 22.652], [6.88, 8.417, 20.778], [1.748, 10.068, 24.237], [1.748, 6.567, 24.231], [6.999, 6.568, 24.239], [1.842, 1.975, 17.339], [2.557, 3.174, 20.61], [4.414, 8.32, 23.133], [2.681, 10.004, 20.477], [3.042, 8.32, 24.603], [8.055, 10.115, 20.493], [10.201, 6.652, 15.774], [6.862, 1.182, 20.89], [6.995, 3.067, 24.236], [0.359, 7.842, 17.165], [8.139, 6.797, 20.641], [1.879, 4.154, 17.426], [0.599, 1.319, 24.663], [8.982, 9.427, 18.681], [3.042, 4.817, 24.602], [9.662, 1.318, 23.136], [0.319, 1.339, 18.886], [5.851, 8.322, 24.664], [5.524, 3.067, 22.845], [1.428, 5.762, 18.783], [9.552, 1.194, 20.834], [1.213, 10.063, 18.944], [5.426, 1.232, 19.441], [3.001, 6.57, 22.647], [4.112, 8.282, 21.035], [5.527, 6.57, 22.849], [4.41, 1.317, 23.136], [0.601, 4.821, 24.661], [6.528, 10.096, 18.926], [8.25, 10.068, 22.652], [6.997, 10.068, 24.236], [9.66, 4.819, 23.136], [8.292, 8.318, 24.609], [5.148, 4.831, 19.065], [0.601, 8.316, 24.662], [2.707, 6.445, 20.528], [0.175, 8.297, 18.997], [4.129, 4.811, 20.995], [5.65, 5.194, 17.124], [4.093, 1.376, 20.925], [8.007, 7.749, 12.363], [8.249, 6.568, 22.653], [0.277, 6.568, 22.842], [5.85, 4.818, 24.66], [4.847, 1.436, 17.44], [1.404, 4.835, 21.026], [4.413, 4.818, 23.131], [5.848, 1.318, 24.662], [2.995, 3.064, 22.648], [3.041, 1.32, 24.611], [6.552, 6.204, 19.619], [8.246, 3.072, 22.652], [1.636, 8.147, 20.459], [5.528, 10.069, 22.843], [7.372, 0.244, 16.313], [9.584, 6.548, 19.249], [9.243, 4.072, 18.766], [6.213, 3.166, 19.387], [8.651, 8.151, 15.014], [3.429, 1.956, 16.513], [0.969, 7.496, 14.524], [5.336, 9.982, 16.325], [10.378, 4.937, 19.598], [0.588, 4.936, 16.231], [6.542, 6.523, 16.555], [4.633, 9.205, 13.61], [8.155, 6.304, 16.853], [8.592, 1.534, 18.616], [3.847, 8.825, 15.017], [8.58, 0.242, 17.447], [9.204, 4.878, 21.057], [7.925, 7.088, 13.995], [8.97, 5.818, 14.156], [1.673, 1.353, 20.504], [8.105, 2.892, 20.416], [3.362, 3.617, 16.094], [5.87, 8.016, 17.298], [6.378, 6.607, 14.824], [3.479, 3.636, 18.837], [6.024, 9.776, 14.288]]}, "structure_after_r2SCAN": {"cell_angstrom": [10.5, 10.5, 30.0], "elements": "O O O Si O O Si Si O O O O O O Si O O Si Si O O O Si O O Si Si Si Si O O O Si Si O O O O O O O O O Si O Si O O O O O O Si Si Si O Si O Si O Si O O Si O Si Si O O O O O O O Hf O O O Hf O O O Hf O O O O Hf Hf Hf O Hf Hf Hf O Hf Hf O Hf O Hf Hf O O O Hf Hf O O O O O Hf O O O Hf O O O Hf Hf O Hf O Hf Hf O O O O O O O O O Hf O O O O O O O O O O O O V O Lu V O V V O O O V O V O O Lu O O O O O", "tags": "00101011101100111000011000001111010101111000110011001100011111110000110021212221121112122211212111211121221221111212221222212111111222112222121211111111111111111111111111", "positions_angstrom": [[1.993, 1.491, 8.931], [4.124, 2.274, 7.534], [2.317, 8.614, 12.438], [9.264, 4.665, 6.01], [8.895, 9.121, 10.32], [5.684, 2.677, 5.502], [4.564, 10.2, 9.56], [3.678, 4.009, 11.254], [7.874, 0.971, 10.174], [8.797, 4.752, 7.564], [5.288, 8.054, 12.709], [0.809, 5.752, 9.768], [2.145, 7.383, 7.994], [10.11, 0.345, 8.686], [6.47, 5.205, 10.727], [10.328, 9.105, 12.623], [3.475, 3.635, 9.709], [0.971, 0.713, 7.923], [4.201, 2.12, 5.928], [4.209, 0.537, 5.566], [8.827, 8.846, 6.019], [3.743, 2.652, 12.128], [8.668, 10.372, 9.286], [0.707, 1.694, 6.641], [6.186, 9.282, 5.999], [2.077, 8.446, 6.761], [9.853, 7.606, 6.329], [4.667, 9.713, 6.387], [4.732, 1.423, 11.814], [3.738, 7.416, 10.653], [7.771, 4.795, 11.604], [6.63, 4.61, 9.224], [0.854, 7.152, 8.959], [8.969, 3.725, 11.318], [7.365, 2.613, 7.633], [5.11, 4.722, 11.434], [4.688, 10.034, 7.975], [3.079, 9.828, 10.086], [0.586, 6.628, 12.299], [1.102, 8.239, 10.135], [4.189, 0.162, 12.673], [10.065, 7.369, 7.955], [2.804, 2.816, 5.355], [7.881, 3.848, 8.551], [4.782, 1.172, 10.192], [7.72, 1.227, 11.775], [1.689, 9.894, 7.366], [1.978, 3.761, 7.632], [10.432, 4.221, 11.701], [6.356, 6.797, 10.6], [3.549, 8.567, 6.086], [7.71, 10.076, 8.023], [2.54, 8.524, 10.829], [0.964, 5.394, 11.36], [2.926, 2.761, 8.501], [8.186, 3.61, 5.336], [1.425, 3.113, 6.247], [5.622, 9.223, 10.316], [8.872, 9.066, 11.95], [8.067, 10.348, 12.509], [5.258, 7.844, 11.092], [8.75, 2.39, 12.187], [6.26, 1.758, 12.203], [0.936, 8.011, 13.065], [9.304, 6.249, 5.593], [7.235, 2.443, 6.011], [7.643, 9.903, 6.412], [7.726, 0.898, 5.72], [8.893, 3.404, 9.73], [2.459, 4.924, 11.74], [0.268, 4.088, 5.676], [0.856, 7.983, 5.778], [8.356, 5.258, 25.053], [1.057, 3.737, 19.557], [1.811, 3.505, 24.677], [4.137, 7.082, 19.438], [8.353, 1.759, 25.049], [0.34, 10.507, 23.292], [9.726, 8.756, 23.578], [4.142, 10.349, 19.538], [10.131, 0.966, 17.388], [0.338, 3.508, 23.29], [5.465, 8.712, 19.822], [3.682, 1.25, 15.686], [9.507, 8.865, 21.435], [3.063, 10.513, 23.094], [6.961, 8.852, 21.207], [1.812, 10.506, 24.679], [1.812, 7.005, 24.673], [7.063, 7.006, 24.681], [1.944, 2.352, 17.775], [2.684, 3.585, 21.029], [4.478, 8.758, 23.576], [2.722, 10.408, 20.917], [3.106, 8.758, 25.045], [8.154, 10.54, 20.915], [10.299, 7.029, 16.038], [6.933, 1.595, 21.334], [7.059, 3.506, 24.678], [0.454, 8.244, 17.43], [8.251, 7.241, 21.083], [1.982, 4.55, 17.827], [0.663, 1.757, 25.105], [9.03, 9.72, 19.074], [3.106, 5.256, 25.044], [9.726, 1.756, 23.578], [0.371, 1.773, 19.358], [5.915, 8.76, 25.106], [5.588, 3.505, 23.288], [1.525, 6.192, 19.191], [9.648, 1.643, 21.291], [1.242, 10.488, 19.384], [5.516, 1.65, 19.871], [3.065, 7.008, 23.09], [4.182, 8.694, 21.469], [5.591, 7.008, 23.291], [4.473, 1.756, 23.578], [0.665, 5.259, 25.103], [6.631, 10.517, 19.365], [8.314, 10.507, 23.094], [7.061, 10.506, 24.678], [9.724, 5.257, 23.578], [8.356, 8.756, 25.051], [5.272, 5.28, 19.47], [0.665, 8.754, 25.104], [2.813, 6.873, 20.954], [0.291, 8.671, 19.275], [4.221, 5.242, 21.424], [5.797, 5.65, 17.543], [4.181, 1.862, 21.358], [8.114, 7.736, 12.525], [8.313, 7.006, 23.095], [0.34, 7.006, 23.284], [5.914, 5.256, 25.102], [4.924, 1.792, 17.834], [1.479, 5.254, 21.44], [4.477, 5.256, 23.574], [5.912, 1.756, 25.104], [3.059, 3.502, 23.091], [3.105, 1.758, 25.054], [6.67, 6.633, 20.056], [8.31, 3.51, 23.094], [1.717, 8.547, 20.808], [5.592, 10.508, 23.285], [7.444, 0.528, 16.723], [9.702, 6.957, 19.689], [9.362, 4.444, 19.241], [6.299, 3.589, 19.814], [8.807, 8.475, 15.084], [3.51, 2.312, 16.922], [0.984, 7.706, 14.629], [5.372, 10.37, 16.502], [10.506, 5.354, 20.041], [0.686, 5.358, 16.648], [6.627, 7.01, 16.931], [4.817, 9.419, 13.772], [8.257, 6.882, 17.202], [8.624, 1.853, 19.13], [3.978, 9.105, 15.163], [8.609, 0.583, 17.908], [9.296, 5.31, 21.495], [8.004, 7.321, 14.246], [8.966, 6.018, 14.577], [1.761, 1.777, 20.928], [8.171, 3.324, 20.863], [3.455, 3.971, 16.501], [5.894, 8.481, 17.664], [6.441, 7.075, 15.205], [3.584, 4.094, 19.245], [6.14, 10.121, 14.489]]}, "run_times": ["melt and quench of 2 cells with the learned potential PET-MAD, 64 runs (170 atoms): 2,165 to 5,495 s each on 4 vCPUs (AMD EPYC, Intel Xeon).", "r²SCAN relaxation, 128 runs (170 atoms): 115 to 897 s each on 16 vCPUs (AMD EPYC, Intel Xeon).", "HSE06 single point, 4 runs (170 atoms): 672 to 1,406 s each on 16 vCPUs (AMD EPYC, Intel Xeon)."]}